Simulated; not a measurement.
{"property": "migration barrier of a dopant or an impurity", "host": "AlN", "host_structure": "wurtzite", "guest": "Ru", "defect": "interstitial Ru", "charge": 1, "unpaired_electrons": 1, "choice_of_charge": "A rough first look in r²SCAN tried the charges +4, +3, +2 and +1. This one was taken as the lowest of those over part of the gap. It needn't be the stable one at a given Fermi level.", "definition": "The highest point of the lowest path that was found on which the guest can travel without end in at least one direction, counted from the defect's lowest form (a form is a relaxed local minimum), at a fixed charge and spin. As for diffusion in equilibrium, the path needn't pass through that form, though a guest that starts there has to get out of it first. The guest may take a host atom's site while that atom stays beside it (within 3.3 Å for the lowest form, unless the path has a lower one, and about 4.7 Å on the way, or 0.3 Å more in the larger cell). It leaves out the energy to form the defect, and any trapping at others.", "method": "Plane-wave PAW DFT in our DFT code, on the host's r²SCAN lattice, with the supercell fixed and all atoms free. Forms were relaxed from many starts and joined by climbing-image elastic bands, in r²SCAN at 420 eV, in 96 sites with one mean-value k-point. The search then went on from its low forms and hops in 300 sites with the Γ point. In all it took 118 relaxations and 94 bands in r²SCAN. r²SCAN's barrier is from single points on the deciding structures, at 520 eV with one mean-value k-point. HSE06's adds to each of those the change from r²SCAN to HSE06 in the 96-site cell, where both relaxed the forms and the bands. HSE06 had no search of its own. The number of unpaired electrons was held, and a path on which it changes could be lower. A charged cell has a uniform background, and no correction, which would nearly cancel in a barrier. There is no zero-point, thermal, spin–orbit or added dispersion term.", "known_errors": "Against measured barriers of interstitials, r²SCAN missed 13 in covalent semiconductors, mostly silicon, by 0.11 eV on average (at worst 0.75 too low); 5 of H, Li and He in TiO₂, SnO₂ and In₂O₃ by 0.42 eV on average (at worst 1.15 too low); and 10 loosely measured ones, most in nitrides, by 0.43 eV on average (at worst 1.15 too low). HSE06 did about as well. None was of a halogen or in HfO₂, ZrO₂ or Al₂O₃, and a measured barrier can include trapping or be along a harder direction. The search can miss a lower form or path. A second one, with other random starts and twice the effort, moved 3 of 97 barriers by over 0.1 eV. VASP, on the same structures, came within 0.02 eV of 18 r²SCAN barriers of closed-shell defects in hosts with a gap, on average, and 0.11 at worst.", "doubts": ["Some of these results are doubtful; see the notes after them."], "migration_barrier_eV": {"r2SCAN": 1.58, "HSE06": 1.63}, "r2SCAN_barrier_is_for_travel": "within the (0 0 1) plane", "directions": {"about": "These are r²SCAN's as relaxed, and those by extent count from form A. Directions and planes are in the conventional cell, and stand for their equivalents, which together may span more dimensions than one path does. All but the lowest had a lighter search, and so are upper bounds.", "r2SCAN_barriers_by_extent_of_travel_eV": {"within the (0 0 1) plane": 1.58, "in all three dimensions": 2.47}}, "path": {"about": "Structures and energies here are r²SCAN's as relaxed, before the final single points, and energies count from form A. A letter stands for all of a form's copies by symmetry, and a hop may be taken either way. Up to five of the lowest forms are listed, with those on the path. Other atoms than those named may lie well off their sites.", "forms": {"A": {"r2SCAN_energy_eV": 0.0, "is": "Ru between the sites. Nearest to the guest are 5 N at 2.14 to 2.25 Å, 3 Al at 2.23 to 2.24 Å, 1 N at 2.45 Å and at least 3 Al at 2.50 to 2.54 Å."}, "B": {"r2SCAN_energy_eV": 0.04, "is": "Ru between the sites. Nearest to the guest are 6 N at 2.13 to 2.41 Å, 3 Al at 2.27 to 2.28 Å and 2 Al at 2.53 to 2.55 Å."}, "C": {"r2SCAN_energy_eV": 1.55, "is": "Ru between the sites. Nearest to the guest are 2 N at 2.01 to 2.13 Å, 2 Al at 2.23 Å and 2 N at 2.46 to 2.47 Å."}, "D": {"r2SCAN_energy_eV": 2.46, "is": "Ru 0.9 Å from a site of Al, with a displaced Al atom 2.3 Å from it. Nearest to the guest are 1 N at 1.91 Å, 2 N at 2.18 to 2.22 Å and 1 Al at 2.26 Å."}, "E": {"r2SCAN_energy_eV": 2.5, "is": "Ru between the sites. Nearest to the guest are 1 N at 1.77 Å."}}, "hops": [{"hop": 1, "between": ["A", "B"], "largest_moves": "Al by 0.7 Å", "r2SCAN_energies_along_it_eV": [0.0, 0.06, 0.02, 0.11, 0.04]}, {"hop": 2, "between": ["B", "B"], "largest_moves": "Ru by 2.7 Å", "r2SCAN_energies_along_it_eV": [0.04, 0.05, 1.51, 1.58, 1.54, 0.25, 0.04], "is_the_highest": true, "its_moments_or_occupations_change_on_the_way": true}], "a_sequence_of_hops_that_repeats": [1, 2, 1], "at_the_highest_saddle": "Nearest to the guest are 3 N at 2.00 to 2.33 Å and 2 Al at 2.24 Å."}, "r2SCAN_as_relaxed_by_sites_in_the_supercell_eV": {"96": 1.44, "300": 1.57, "96, for the larger cell's form and saddle": 1.2}, "structures": {"about": "The cells are the host's r²SCAN ones. The atoms are those within 4.5 Å of the guest, in Å from it, as r²SCAN relaxed them. The saddle needn't lie beside the lowest form.", "space_group": "P6_3mc (186)", "conventional_cell_ang": [[3.107, 0.0, 0.0], [-1.553, 2.69, 0.0], [0.0, 0.0, 4.978]], "supercell_ang": [[0.0, 0.0, 14.935], [15.533, 0.0, 0.0], [-7.767, 13.452, 0.0]], "lowest_form": ["Ru 0.00 0.00 0.00", "N -0.03 1.86 1.06", "N -1.63 -0.90 1.06", "Al 1.77 -1.02 -0.90", "Al -0.10 2.01 -0.98", "Al -1.79 -0.92 -0.98", "N 1.69 -0.98 1.11", "N -0.02 -1.76 -1.39", "N 1.52 0.90 -1.39", "N -1.68 0.97 -1.51", "Al 0.02 -1.83 1.70", "Al 1.60 0.90 1.70", "Al -1.64 0.95 1.70", "Al -0.02 -3.59 -0.82", "Al 3.10 1.82 -0.82", "N -0.01 -3.59 1.07", "N 3.10 1.81 1.07", "Al -0.02 -1.77 -3.33", "Al 1.52 0.91 -3.33", "Al -3.19 1.84 -0.85", "N -3.15 1.82 1.05", "Al -1.62 0.93 -3.39", "N -0.01 -1.78 3.57", "N 1.54 0.90 3.57", "Al -0.02 3.63 1.65", "Al -3.15 -1.80 1.65", "N -1.58 0.91 3.56", "N 3.22 -1.86 -1.49", "N -3.24 -1.83 -1.50", "N -0.03 3.73 -1.50", "Al 3.19 -1.84 1.70", "N 1.54 -0.89 -3.90", "N -1.59 -0.88 -3.90", "N -0.03 1.82 -3.90"], "highest_saddle": ["Ru 0.00 0.00 0.00", "N 0.92 0.16 1.77", "N -0.79 -0.79 -1.83", "Al 0.92 0.14 -2.04", "Al -0.75 -0.86 1.92", "N -2.14 0.14 0.93", "Al -2.27 0.18 -1.07", "N 0.89 1.98 -1.67", "N -0.65 -2.49 0.95", "Al 0.91 2.01 1.70", "Al -0.68 -2.52 -1.01", "Al -0.67 2.82 -0.97", "N -0.64 2.84 0.95", "N 2.48 -0.76 -1.69", "Al 2.51 -0.77 1.69", "Al -2.19 1.96 1.55", "N -2.25 1.97 -1.60", "Al 2.43 -2.52 -0.96", "N 2.45 -2.51 0.95", "Al 2.43 2.83 -0.96", "N 2.43 2.84 0.95", "Al -0.80 -0.80 -3.68", "N 0.88 -3.41 -1.57", "Al 0.91 -3.42 1.55", "N -0.75 -0.79 3.72", "Al 0.91 0.18 3.92", "N 0.90 0.16 -3.97", "N 3.98 0.15 0.94", "Al 3.98 0.16 -0.96", "Al -3.76 -0.74 1.52", "N -3.81 -0.74 -1.57", "N 0.89 2.07 3.59", "Al 0.88 2.11 -3.59", "Al -2.22 -3.44 1.53", "N -2.22 -3.43 -1.55", "N 2.54 -0.78 3.57"]}, "notes_on_the_results": {"doubts": ["r²SCAN's barrier changed by +0.38 eV from the smaller supercell to the larger, so it may not be converged in the cell's size.", "The lowest form's or the saddle's largest moves, in the smaller cell and then in HSE06, add up to over 0.8 Å, so HSE06's value is less sure."]}, "warnings_in_any_run_including_those_set_aside": {"cutoff_below_recommended": "The cutoff of 420 eV is below the recommended 500 eV.", "changed_orbitals": "An atom's p, d or f electrons moved to other orbitals or atoms between two SCF runs.", "lost_moment": "An atom or the cell lost its initial magnetic moment.", "changed_spin": "The magnetic moment of an atom or the cell changed by 0.4 Bohr magnetons between two SCF runs.", "neb_electronic_states": "The barrier may be based on energies from two different electronic states.", "barrier_in_doubt": "The path is highest at an end point, so it has no barrier, to the accuracy of force_tolerance.", "neb_end_point": "The first end point is at least 0.021 eV higher than another geometry on the same side of the energy maximum, so the barrier from this end point is underestimated."}, "run_times": ["a first look at one charge, with several r²SCAN relaxations side by side, in our DFT code (97 atoms): 337 s on 16 vCPUs (AMD EPYC).", "a stretch of the search, which is many r²SCAN relaxations and elastic bands, in our DFT code, 7 runs (97 to 301 atoms): 337 to 7,293 s each on 16 vCPUs (AMD EPYC).", "r²SCAN single point, in our DFT code, 2 runs (97 atoms): 17 s each on 16 vCPUs (AMD EPYC).", "r²SCAN single point, at the higher cutoff and on the finer mesh, in our DFT code, 3 runs (301 atoms): 104 to 246 s each on 16 vCPUs (AMD EPYC).", "relaxations in r²SCAN and then in HSE06, in our DFT code, 2 runs (97 atoms): 126 to 142 s each on 16 vCPUs (AMD EPYC).", "elastic bands in r²SCAN and then in HSE06, with their ends' relaxations, in our DFT code (97 atoms): 1,908 s on 16 vCPUs (AMD EPYC).", "HSE06 single point, in our DFT code (97 atoms): 102 s on 16 vCPUs (AMD EPYC)."]}